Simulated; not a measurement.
{"formula": "SrAgAsO4", "space_group": "Cmcm", "property": "point defect", "of": {"defect": "Li on Sr's site"}, "method": {"name": "HSE06 supercell at one k-point, with the atoms held where r²SCAN left them after a search in PBEsol, and corrected for its size", "program": "VASP 6.6.1, with our DFT code for the band gap and the permittivities, and pydefect 0.10.1 for the correction", "known_error": "Only two deep acceptors' levels were checked, which were 0.06 and 0.13 eV deeper than measured; it binds localised holes less deeply than our study in r²SCAN, by up to 2 eV in the widest gaps."}, "notes": ["Charges from +1 to −1 were calculated, in a supercell of 84 atoms whose images lie 9.7 Å apart. There, at one mean-value k-point, away from Γ, VASP relaxed eleven defect structures with PBEsol, and then, with r²SCAN, the best at each charge that the defect held. A relaxation stops, often at its first step in the second functional, once it is predicted to gain under 4 meV more in the first or 8 meV in the second, and that gain is counted. One that runs out of steps may have up to 50 meV left. The size correction (after Kumagai and Oba) uses a static permittivity of 7.4 to 13.7 by axis.", "The remaining notes are on the crystal's structure and ground state.", "r²SCAN puts Cu's and Ag's filled d levels too high, so such a compound's gap is typically 0.8 to 1.5 eV too narrow, and can close."], "caution": "Some of these results are doubtful; see the notes after them.", "values": {"stable_charges": null, "transition_levels": null}, "structure": {"cell": {"a": 6.1, "b": 9.677, "c": 7.206}, "sites": [["Ag", "4c", 0, 0.3146, 0.25], ["Sr", "4a", 0, 0, 0], ["As", "4c", 0, 0.647, 0.25], ["O", "8f", 0, 0.2521, 0.5593], ["O", "8g", 0.2231, 0.541, 0.25]], "relaxed_in": "r²SCAN", "starting_structure": "a calculated one, made by putting other elements into a structure from the Materials Project or the Crystallography Open Database and relaxing it with the learned potential PET-OMat"}, "ground_state": {"method": "r²SCAN", "program": "our DFT code", "energy_above_hull_meV_per_atom": 37, "magnetic_order": "none"}, "notes_on_the_results": {"notes": ["VASP then ran HSE06 on three of the defect's structures and on the perfect cell, with the atoms held. Those are the states that were stable in r²SCAN or might become so, and the hybrid hasn't tested any other charge. The valence-band top is the perfect cell's highest level, moved by r²SCAN's step from its k-point to the true top, and the gap of 3.1 eV is HSE06's by our DFT code.", "Its levels in HSE06 aren't settled, since not every run finished soundly.", "Counting from the valence-band top, the study from r²SCAN's energies, in the same gap, has (0/−1) at 1.31 eV. That study's energy at a charge of 0 isn't plain r²SCAN's, whose self-interaction tends to spread a carrier. The trapped hole's energy is taken from its orbital, as calculated in the same structure without that carrier.", "These further numbers aren't settled. By HSE06's own states, at 0 and −1, (0/−1) lies 0.57 eV above the valence-band top."]}, "run_times": {"this_property": ["Our DFT code, r²SCAN single point (14 atoms, 48 k-points): 7 s on 4 vCPUs (Intel Xeon).", "Our DFT code, HSE06 single point with band energies (14 atoms, 48 k-points, bands at 3 k-points): 52 s on 16 vCPUs (AMD EPYC).", "Our DFT code, r²SCAN single point with band energies (14 atoms, 90 k-points, bands at 4 k-points): 12 s on 4 vCPUs (Intel Xeon).", "Our DFT code, r²SCAN DFPT Γ-point phonons, permittivity and Born charges with their ground state (14 atoms, 72 k-points, further k-points of its own for the field's response): 6.0 min on 4 vCPUs (AMD EPYC 7R43).", "pydefect, finite-size charge corrections, 21 runs: 2 to 4 s each on 4 vCPUs, summing to 60 s.", "Its runs, timed or not, include those on the perfect crystal, and the semilocal search for the defect's structures."]}}